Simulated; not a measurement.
{"material": "Os on ZnTe(001)", "family": "semiconductors under one contact", "design": {"semiconductor": "ZnTe", "face": "(001)", "contact": "Os"}, "name": "Os on ZnTe(001)", "semiconductor": "ZnTe", "semiconductor_face": "(001)", "contact": "Os", "contact_structure": "hcp", "contact_space_group": "P6_3/mmc", "spin": "none, so any magnetic order is left out", "terminating_element": null, "segregated_element": null, "method": "Periodic cells of alternating semiconductor and contact, each with two interfaces and its own orientation of the contact, which takes the strain. The learned potential PET-MAD chose each cell's endings and arrangement. Our DFT code then relaxed all but the semiconductor's middle in r²SCAN (PAW, 480 eV). A barrier joins r²SCAN's Fermi level to the bulk's HSE06 band edges through the electrostatic potential in that middle, with spin–orbit coupling in the valence edge. It and the interface energy are means of the cell's two interfaces. The interface energy is against the bulk semiconductor and the strained contact, whose strain energy is the learned potential's, at the chemical potentials given, which are in the middle of any range that is left free, and against the pure element for any added atoms. That with no reservoir has each cell at the potentials that favour it least, of those that the two crystals allow. A relaxation has settled once its forces are under 0.12 eV/Å and the next step promises under 0.03 eV, or once they are under 0.35 eV/Å and two steps have gained under 0.03 eV.", "check_against_measurements": {"summary": "The calculated electron barriers were compared with 84 published values, for cleanly laid metals and a few silicides on 16 semiconductors, and their difference between two semiconductors under one contact was 0.42 eV off (root mean square), or 0.38 eV without two partly finished cases. Diamond, SiC, GaN and ZnO were then set aside, as their barriers had been 0.6 to 1.2 eV off in separate checks of changing the contact, and on the other eleven it was 0.30 eV off, against 0.58 eV for predicting none, with barriers that were 0.16 eV too low on average, and nearly 0.4 eV on ZnS, ZnTe and CdTe. The difference between two contacts on one III–V crystal was worse than predicting none, and so was that between two nitrides or other such compounds on Si or Ge. On Ge, counting a later comparison, six of the seven contacts that were calculated under 0.35 eV measure 0.49 to 0.60. The ordered alloys, InAs, GaSb, AlSb, AlP, BP, BAs, BeTe, CdSe, the polar faces of CdS, compound contacts on any of these but Si and Ge, hole barriers, interface energies and the effect of changing the face are unchecked.", "properties": {"electron barrier": {"bar": "missed, with an error in a change of 0.42 eV, against a bar of 0.40 and 1.50 for predicting no change, once two partly finished cases are counted", "least_change_taken_as_resolved": "0.45 eV"}}, "failed": {"a barrier's change between two contacts on one III–V crystal": "an error in a change of 0.22 eV, against a bar of 0.40 and 0.17 for predicting no change", "a barrier's change between two nitrides or other such compounds on Si or Ge": "an error in a change of 0.36 eV, against a bar of 0.40 and 0.26 for predicting no change"}}, "notes": ["every interface is clean and at 0 K; the search lets the outer 3 to 4 Å of each crystal mix, which for a reactive metal can take up most or all of the contact, as that may be only 11 Å thick", "the search is short and can miss the lowest arrangement, and the barriers have no image lowering or band bending", "the k-mesh is shifted to leave out the zone's centre, so states at a band's very edge aren't sampled; a negative barrier means that the Fermi level lies in the band, and its size is rough", "VASP supplied the band edges' small steps from the k-mesh to the true extrema, and the spin–orbit shift"], "caution": "Some of these results are doubtful; see the notes after them.", "electron_barrier_eV": 1.6, "hole_barrier_eV": 0.36, "hse06_band_gap_eV": 1.96, "interface_energy_J_per_m2": 2.13, "interface_energy_with_no_reservoir_J_per_m2": 2.46, "values_are": "means over the cells", "cells_without_a_result": 0, "barrier_standard_error_eV": 0.16, "barrier_standard_error_is": "from these cells' scatter", "chemical_potentials_against_the_elements_eV": {"Zn": -0.57, "Te": -0.57, "Os": 0.0}, "cells": [{"contact_face": "(0001)", "contact_strains_percent": [4.0, -2.2], "area_angstrom2": 112.2, "formula": "Os136Te54Zn46", "electron_barrier_eV": 1.68, "hole_barrier_eV": 0.28, "interface_energy_J_per_m2": 1.97, "rough_electron_barriers_at_the_semiconductors_upper_and_lower_faces_from_the_field_in_its_middle_eV": [1.82, 1.53], "k_mesh": [4, 2, 1], "largest_force_eV_per_angstrom": 0.041, "relaxation_settled": true, "thickest_mixed_layer_angstrom": 0.0, "contact_atoms": 136, "contact_atoms_over_3.6_angstrom_from_the_semiconductors": 102, "structure_from_the_learned_potential": {"lattice_angstrom": [[4.324, 8.647, 0.0], [-8.647, 8.647, 0.0], [4.609, -0.168, 43.117]], "species": ["Os", "Os", "Os", "Os", "Os", "Os", "Os", "Os", "Os", "Os", "Os", "Os", "Os", "Os", "Os", "Os", "Os", "Os", "Os", "Os", "Os", "Os", "Os", "Os", "Os", "Os", "Os", "Os", "Os", "Os", "Os", "Os", "Os", "Os", "Te", "Te", "Te", "Zn", "Te", "Te", "Te", "Zn", "Zn", "Zn", "Zn", "Te", "Te", "Te", "Te", "Te", "Te", "Zn", "Zn", "Zn", "Zn", "Zn", "Zn", "Te", "Te", "Te", "Te", "Te", "Te", "Zn", "Zn", "Zn", "Zn", "Zn", "Zn", "Te", "Te", "Te", "Te", "Te", "Te", "Zn", "Zn", "Zn", "Zn", "Zn", "Zn", "Te", "Te", "Te", "Te", "Te", "Te", "Zn", "Zn", "Zn", "Zn", "Zn", "Zn", "Te", "Te", "Te", "Te", "Te", "Te", "Zn", "Zn", "Zn", "Zn", "Zn", "Zn", "Te", "Te", "Te", "Te", "Te", "Te", "Zn", "Zn", "Zn", "Zn", "Zn", "Zn", "Te", "Te", "Te", "Te", "Te", "Te", "Zn", "Zn", "Zn", "Zn", "Zn", "Te", "Te", "Te", "Te", "Te", "Te", "Os", "Os", "Os", "Os", "Os", "Os", "Os", "Os", "Os", "Os", "Os", "Os", "Os", "Os", "Os", "Os", "Os", "Os", "Os", "Os", "Os", "Os", "Os", "Os", "Os", "Os", "Os", "Os", "Os", "Os", "Os", "Os", "Os", "Os", "Os", "Os", "Os", "Os", "Os", "Os", "Os", "Os", "Os", "Os", "Os", "Os", "Os", "Os", "Os", "Os", "Os", "Os", "Os", "Os", "Os", "Os", "Os", "Os", "Os", "Os", "Os", "Os", "Os", "Os", "Os", "Os", "Os", "Os", "Os", "Os", "Os", "Os", "Os", "Os", "Os", "Os", "Os", "Os", "Os", "Os", "Os", "Os", "Os", "Os", "Os", "Os", "Os", "Os", "Os", "Os", "Os", "Os", "Os", "Os", "Os", "Os", "Os", "Os", "Os", "Os", "Os", "Os"], "cartesian_positions_angstrom": [[-6.796, 12.274, -16.972], [-0.174, 8.685, -16.971], [-3.74, 4.629, -16.957], [-7.54, 7.689, -16.957], [-1.201, 11.249, -16.956], [-5.019, 14.324, -16.955], [0.075, 1.597, -16.953], [2.611, 8.213, -16.954], [-1.95, 6.671, -16.951], [1.606, 10.737, -16.951], [-3.996, 11.767, -16.947], [-2.216, 13.798, -16.94], [-0.961, 4.128, -16.944], [0.835, 6.158, -16.943], [-4.765, 7.185, -16.925], [-5.755, 9.716, -16.926], [-3.003, 9.221, -16.925], [0.058, 10.254, -14.912], [-5.521, 11.301, -14.881], [-2.745, 10.794, -14.876], [-3.463, 6.177, -14.877], [-7.313, 9.251, -14.871], [-4.752, 15.901, -14.871], [-1.682, 8.227, -14.869], [0.356, 3.181, -14.866], [2.117, 5.161, -14.868], [-3.776, 13.338, -14.851], [-0.92, 12.763, -14.842], [2.881, 9.767, -14.841], [1.066, 7.721, -14.842], [-6.295, 6.71, -14.825], [-0.71, 5.69, -14.831], [-2.528, 3.647, -14.832], [-4.498, 8.751, -14.755], [-5.076, 14.392, -12.714], [0.226, 1.691, -12.696], [-4.647, 7.042, -12.693], [-2.261, 13.606, -12.695], [-0.473, 7.3, -12.682], [-4.296, 10.481, -12.658], [0.14, 11.581, -12.657], [2.261, 8.529, -12.583], [-1.592, 4.632, -12.575], [-2.114, 10.724, -10.842], [-6.48, 10.701, -10.62], [-2.021, 4.25, -10.027], [-2.221, 13.142, -10.024], [2.146, 8.555, -9.99], [2.094, 4.452, -9.903], [-2.213, 8.425, -9.848], [-6.492, 8.336, -9.82], [-4.218, 4.361, -8.567], [0.007, 8.653, -8.448], [4.266, 8.659, -8.443], [-0.023, 4.347, -8.355], [-4.424, 13.019, -8.384], [-4.348, 8.636, -8.307], [-0.008, 2.153, -6.866], [0.006, 6.516, -6.85], [0.002, 10.855, -6.941], [-4.314, 6.423, -6.867], [-4.32, 10.844, -6.873], [-4.333, 15.156, -6.855], [-6.486, 6.486, -5.35], [-6.486, 10.809, -5.35], [2.162, 6.486, -5.35], [-2.162, 2.162, -5.35], [-2.162, 6.486, -5.35], [-2.162, 10.809, -5.35], [-6.486, 8.647, -3.822], [-6.486, 12.971, -3.822], [2.162, 8.647, -3.822], [-2.162, 4.324, -3.822], [-2.162, 8.647, -3.822], [-2.162, 12.971, -3.822], [-4.324, 4.324, -2.293], [-4.324, 8.647, -2.293], [-4.324, 12.971, -2.293], [4.324, 8.647, -2.293], [0.0, 4.324, -2.293], [0.0, 8.647, -2.293], [-4.324, 6.486, -0.764], [-4.324, 10.809, -0.764], [-4.324, 15.133, -0.764], [0.0, 2.162, -0.764], [0.0, 6.486, -0.764], [0.0, 10.809, -0.764], [-2.162, 2.162, 0.764], [-2.162, 6.486, 0.764], [-2.162, 10.809, 0.764], [-6.486, 6.486, 0.764], [-6.486, 10.809, 0.764], [2.162, 6.486, 0.764], [-2.162, 4.324, 2.293], [-2.162, 8.647, 2.293], [-2.162, 12.971, 2.293], [-6.486, 8.647, 2.293], [-6.486, 12.971, 2.293], [2.162, 8.647, 2.293], [4.324, 8.647, 3.822], [0.0, 4.324, 3.822], [0.0, 8.647, 3.822], [0.0, 12.971, 3.822], [-4.324, 8.647, 3.822], [-4.324, 12.971, 3.822], [0.0, 2.162, 5.35], [0.0, 6.486, 5.35], [0.0, 10.809, 5.35], [-4.324, 6.486, 5.35], [-4.324, 10.809, 5.35], [-4.324, 15.133, 5.35], [-6.463, 6.512, 6.864], [-6.471, 10.834, 6.876], [2.154, 6.408, 6.867], [2.133, 10.8, 6.888], [-2.194, 6.405, 6.979], [-2.146, 10.851, 6.979], [-6.148, 8.677, 8.321], [1.96, 8.581, 8.302], [-2.065, 8.626, 8.397], [2.085, 4.301, 8.424], [-2.224, 13.077, 8.432], [-2.267, 4.235, 8.502], [-8.582, 8.593, 8.825], [-2.047, 8.584, 10.966], [-1.741, 13.338, 10.979], [-6.306, 13.053, 11.0], [-3.131, 4.229, 11.012], [-4.468, 15.426, 11.05], [-0.363, 5.622, 11.079], [-3.862, 11.362, 11.087], [-4.556, 7.165, 11.086], [0.479, 9.989, 11.086], [0.356, 1.665, 11.13], [-4.716, 5.441, 13.152], [-4.21, 17.152, 13.149], [-1.86, 4.948, 13.223], [-2.228, 12.057, 13.217], [0.85, 4.483, 13.224], [-1.113, 9.532, 13.232], [-2.927, 7.505, 13.23], [0.658, 11.552, 13.247], [-4.972, 12.553, 13.247], [-3.202, 14.613, 13.24], [2.677, 6.462, 13.248], [-6.739, 10.549, 13.27], [1.615, 9.03, 13.278], [-5.745, 8.021, 13.277], [-0.922, 2.419, 13.292], [-0.143, 7.007, 13.296], [-3.988, 10.004, 13.308], [-1.905, 13.62, 15.313], [2.936, 8.028, 15.319], [-0.915, 11.098, 15.326], [-7.293, 7.529, 15.321], [-4.466, 7.004, 15.329], [0.369, 1.417, 15.334], [-4.725, 14.133, 15.329], [1.127, 6.004, 15.338], [-3.456, 4.489, 15.336], [-1.674, 6.507, 15.339], [-6.508, 12.111, 15.344], [-2.665, 9.038, 15.353], [-0.652, 3.972, 15.354], [1.883, 10.582, 15.358], [-3.7, 11.583, 15.356], [0.103, 8.566, 15.37], [-5.509, 9.561, 15.372], [-3.956, 10.052, 17.525], [-4.98, 12.6, 17.519], [2.655, 6.498, 17.517], [0.872, 4.466, 17.526], [-0.15, 7.009, 17.522], [-1.167, 9.56, 17.529], [-2.178, 12.096, 17.518], [-3.195, 14.632, 17.51], [-4.215, 17.179, 17.52], [1.646, 9.036, 17.525], [0.608, 11.591, 17.518], [-4.726, 5.482, 17.518], [-5.749, 8.015, 17.519], [-6.769, 10.572, 17.53], [-0.904, 2.426, 17.524], [-1.928, 4.97, 17.523], [-2.944, 7.51, 17.521], [-3.706, 11.602, 19.674], [-4.725, 14.146, 19.67], [2.907, 8.04, 19.676], [1.125, 6.009, 19.675], [0.107, 8.551, 19.674], [-0.911, 11.097, 19.678], [-1.928, 13.638, 19.673], [-7.271, 7.531, 19.671], [0.359, 1.427, 19.679], [1.886, 10.586, 19.673], [-3.455, 4.482, 19.674], [-4.471, 7.024, 19.674], [-5.489, 9.566, 19.671], [-6.507, 12.113, 19.678], [-0.656, 3.972, 19.677], [-1.673, 6.515, 19.675], [-2.689, 9.057, 19.678], [-3.962, 10.059, 21.832], [-4.981, 12.604, 21.831], [2.649, 6.498, 21.836], [0.868, 4.466, 21.834], [-0.147, 7.008, 21.834], [-1.162, 9.55, 21.835], [-2.182, 12.094, 21.834], [-3.201, 14.636, 21.829], [-4.218, 17.178, 21.835], [1.63, 9.043, 21.832], [0.616, 11.588, 21.835], [-4.725, 5.483, 21.832], [-5.744, 8.026, 21.828], [-6.761, 10.568, 21.831], [-0.913, 2.429, 21.836], [-1.929, 4.973, 21.833], [-2.944, 7.517, 21.837], [-3.715, 11.606, 23.982], [-4.726, 14.145, 23.989], [2.892, 8.046, 23.986], [1.119, 6.01, 23.993], [0.106, 8.548, 23.993], [-0.906, 11.091, 23.986], [-1.929, 13.642, 23.982], [-7.264, 7.527, 23.979], [0.364, 1.425, 23.985], [1.88, 10.584, 23.987], [-3.455, 4.486, 23.99], [-4.474, 7.033, 23.984], [-5.491, 9.572, 23.982], [-6.509, 12.111, 23.981], [-0.662, 3.975, 23.987], [-1.669, 6.516, 23.987], [-2.684, 9.063, 23.989]]}, "structure_relaxed_in_r2scan": {"lattice_angstrom": [[4.324, 8.647, 0.0], [-8.647, 8.647, 0.0], [4.599, -0.199, 43.08]], "species": ["Os", "Os", "Os", "Os", "Os", "Os", "Os", "Os", "Os", "Os", "Os", "Os", "Os", "Os", "Os", "Os", "Os", "Os", "Os", "Os", "Os", "Os", "Os", "Os", "Os", "Os", "Os", "Os", "Os", "Os", "Os", "Os", "Os", "Os", "Te", "Te", "Te", "Zn", "Te", "Te", "Te", "Zn", "Zn", "Zn", "Zn", "Te", "Te", "Te", "Te", "Te", "Te", "Zn", "Zn", "Zn", "Zn", "Zn", "Zn", "Te", "Te", "Te", "Te", "Te", "Te", "Zn", "Zn", "Zn", "Zn", "Zn", "Zn", "Te", "Te", "Te", "Te", "Te", "Te", "Zn", "Zn", "Zn", "Zn", "Zn", "Zn", "Te", "Te", "Te", "Te", "Te", "Te", "Zn", "Zn", "Zn", "Zn", "Zn", "Zn", "Te", "Te", "Te", "Te", "Te", "Te", "Zn", "Zn", "Zn", "Zn", "Zn", "Zn", "Te", "Te", "Te", "Te", "Te", "Te", "Zn", "Zn", "Zn", "Zn", "Zn", "Zn", "Te", "Te", "Te", "Te", "Te", "Te", "Zn", "Zn", "Zn", "Zn", "Zn", "Te", "Te", "Te", "Te", "Te", "Te", "Os", "Os", "Os", "Os", "Os", "Os", "Os", "Os", "Os", "Os", "Os", "Os", "Os", "Os", "Os", "Os", "Os", "Os", "Os", "Os", "Os", "Os", "Os", "Os", "Os", "Os", "Os", "Os", "Os", "Os", "Os", "Os", "Os", "Os", "Os", "Os", "Os", "Os", "Os", "Os", "Os", "Os", "Os", "Os", "Os", "Os", "Os", "Os", "Os", "Os", "Os", "Os", "Os", "Os", "Os", "Os", "Os", "Os", "Os", "Os", "Os", "Os", "Os", "Os", "Os", "Os", "Os", "Os", "Os", "Os", "Os", "Os", "Os", "Os", "Os", "Os", "Os", "Os", "Os", "Os", "Os", "Os", "Os", "Os", "Os", "Os", "Os", "Os", "Os", "Os", "Os", "Os", "Os", "Os", "Os", "Os", "Os", "Os", "Os", "Os", "Os", "Os"], "cartesian_positions_angstrom": [[-6.789, 12.282, -16.98], [-0.168, 8.703, -16.998], [-3.724, 4.65, -16.979], [-7.527, 7.699, -16.969], [-1.187, 11.258, -16.981], [-5.012, 14.333, -16.982], [0.088, 1.614, -16.97], [2.627, 8.225, -16.969], [-1.957, 6.686, -16.976], [1.619, 10.75, -16.967], [-3.982, 11.782, -16.969], [-2.207, 13.813, -16.971], [-0.939, 4.138, -16.974], [0.856, 6.171, -16.964], [-4.746, 7.192, -16.975], [-5.759, 9.733, -16.959], [-2.978, 9.232, -16.953], [0.079, 10.266, -14.93], [-5.494, 11.307, -14.919], [-2.739, 10.799, -14.9], [-3.489, 6.206, -14.906], [-7.321, 9.264, -14.896], [-4.74, 15.888, -14.899], [-1.669, 8.234, -14.906], [0.346, 3.179, -14.881], [2.154, 5.173, -14.892], [-3.762, 13.359, -14.88], [-0.909, 12.779, -14.885], [2.912, 9.77, -14.865], [1.067, 7.734, -14.886], [-6.249, 6.716, -14.875], [-0.673, 5.705, -14.875], [-2.517, 3.663, -14.874], [-4.483, 8.759, -14.782], [-5.054, 14.413, -12.709], [0.234, 1.676, -12.705], [-4.655, 7.03, -12.699], [-2.271, 13.532, -12.72], [-0.468, 7.328, -12.717], [-4.273, 10.509, -12.7], [0.24, 11.66, -12.716], [2.238, 8.556, -12.616], [-1.493, 4.579, -12.621], [-2.341, 10.696, -10.564], [-6.559, 10.708, -10.396], [-1.979, 4.278, -10.053], [-2.202, 13.151, -10.039], [2.132, 8.48, -10.016], [2.086, 4.486, -9.898], [-2.246, 8.34, -9.837], [-6.508, 8.304, -9.828], [-4.176, 4.339, -8.576], [-0.007, 8.644, -8.46], [4.241, 8.664, -8.452], [-0.021, 4.35, -8.326], [-4.448, 13.025, -8.364], [-4.378, 8.611, -8.283], [-0.013, 2.149, -6.87], [0.004, 6.522, -6.843], [0.007, 10.843, -6.96], [-4.318, 6.401, -6.866], [-4.32, 10.836, -6.878], [-4.334, 15.164, -6.856], [-6.486, 6.486, -5.35], [-6.486, 10.809, -5.35], [2.162, 6.486, -5.35], [-2.162, 2.162, -5.35], [-2.162, 6.486, -5.35], [-2.162, 10.809, -5.35], [-6.486, 8.647, -3.822], [-6.486, 12.971, -3.822], [2.162, 8.647, -3.822], [-2.162, 4.324, -3.822], [-2.162, 8.647, -3.822], [-2.162, 12.971, -3.822], [-4.324, 4.324, -2.293], [-4.324, 8.647, -2.293], [-4.324, 12.971, -2.293], [4.324, 8.647, -2.293], [0.0, 4.324, -2.293], [0.0, 8.647, -2.293], [-4.324, 6.486, -0.764], [-4.324, 10.809, -0.764], [-4.324, 15.133, -0.764], [0.0, 2.162, -0.764], [0.0, 6.486, -0.764], [0.0, 10.809, -0.764], [-2.162, 2.162, 0.764], [-2.162, 6.486, 0.764], [-2.162, 10.809, 0.764], [-6.486, 6.486, 0.764], [-6.486, 10.809, 0.764], [2.162, 6.486, 0.764], [-2.162, 4.324, 2.293], [-2.162, 8.647, 2.293], [-2.162, 12.971, 2.293], [-6.486, 8.647, 2.293], [-6.486, 12.971, 2.293], [2.162, 8.647, 2.293], [4.324, 8.647, 3.822], [0.0, 4.324, 3.822], [0.0, 8.647, 3.822], [0.0, 12.971, 3.822], [-4.324, 8.647, 3.822], [-4.324, 12.971, 3.822], [0.0, 2.162, 5.35], [0.0, 6.486, 5.35], [0.0, 10.809, 5.35], [-4.324, 6.486, 5.35], [-4.324, 10.809, 5.35], [-4.324, 15.133, 5.35], [-6.461, 6.541, 6.855], [-6.468, 10.845, 6.869], [2.165, 6.41, 6.862], [2.136, 10.777, 6.883], [-2.191, 6.428, 6.983], [-2.142, 10.858, 6.981], [-6.142, 8.697, 8.323], [1.96, 8.574, 8.314], [-2.078, 8.636, 8.438], [2.013, 4.306, 8.443], [-2.162, 13.097, 8.44], [-2.358, 4.238, 8.498], [-8.578, 8.638, 8.762], [-2.005, 8.53, 11.01], [-1.719, 13.301, 10.997], [-6.297, 13.058, 11.028], [-3.092, 4.218, 11.032], [-4.458, 15.438, 11.07], [-0.363, 5.612, 11.094], [-3.859, 11.355, 11.079], [-4.553, 7.162, 11.081], [0.468, 9.983, 11.107], [0.348, 1.684, 11.119], [-4.713, 5.455, 13.188], [-4.227, 17.169, 13.172], [-1.871, 4.968, 13.26], [-2.246, 12.075, 13.24], [0.846, 4.496, 13.263], [-1.114, 9.54, 13.273], [-2.96, 7.516, 13.259], [0.625, 11.563, 13.278], [-4.972, 12.559, 13.255], [-3.227, 14.62, 13.27], [2.678, 6.478, 13.275], [-6.778, 10.556, 13.292], [1.607, 9.043, 13.299], [-5.726, 8.024, 13.288], [-0.902, 2.422, 13.3], [-0.156, 7.014, 13.309], [-3.985, 10.027, 13.32], [-1.92, 13.633, 15.333], [2.916, 8.041, 15.34], [-0.927, 11.108, 15.344], [-7.279, 7.533, 15.338], [-4.48, 7.015, 15.354], [0.358, 1.434, 15.368], [-4.727, 14.137, 15.349], [1.118, 6.018, 15.362], [-3.458, 4.498, 15.356], [-1.683, 6.523, 15.36], [-6.508, 12.117, 15.359], [-2.683, 9.049, 15.367], [-0.662, 3.977, 15.364], [1.892, 10.589, 15.367], [-3.711, 11.592, 15.374], [0.103, 8.57, 15.391], [-5.513, 9.57, 15.376], [-3.957, 10.063, 17.504], [-4.983, 12.607, 17.495], [2.652, 6.506, 17.494], [0.874, 4.472, 17.504], [-0.154, 7.018, 17.496], [-1.177, 9.567, 17.504], [-2.184, 12.106, 17.494], [-3.197, 14.64, 17.5], [-4.22, 17.184, 17.491], [1.647, 9.047, 17.51], [0.609, 11.597, 17.492], [-4.734, 5.487, 17.491], [-5.746, 8.029, 17.504], [-6.774, 10.581, 17.513], [-0.904, 2.437, 17.505], [-1.93, 4.98, 17.505], [-2.949, 7.52, 17.501], [-3.713, 11.599, 19.666], [-4.729, 14.144, 19.659], [2.904, 8.038, 19.662], [1.121, 6.01, 19.664], [0.103, 8.551, 19.667], [-0.913, 11.096, 19.66], [-1.929, 13.636, 19.662], [-7.272, 7.53, 19.659], [0.357, 1.424, 19.672], [1.885, 10.585, 19.656], [-3.459, 4.479, 19.66], [-4.474, 7.021, 19.665], [-5.491, 9.565, 19.655], [-6.506, 12.111, 19.664], [-0.659, 3.974, 19.666], [-1.675, 6.514, 19.657], [-2.693, 9.056, 19.666], [-3.962, 10.053, 21.802], [-4.977, 12.598, 21.802], [2.649, 6.491, 21.81], [0.868, 4.456, 21.803], [-0.147, 7.002, 21.796], [-1.165, 9.543, 21.804], [-2.185, 12.087, 21.802], [-3.201, 14.628, 21.806], [-4.216, 17.172, 21.8], [1.632, 9.036, 21.802], [0.617, 11.58, 21.805], [-4.725, 5.477, 21.799], [-5.742, 8.019, 21.799], [-6.762, 10.561, 21.806], [-0.911, 2.42, 21.802], [-1.932, 4.967, 21.804], [-2.946, 7.51, 21.812], [-3.713, 11.589, 23.969], [-4.724, 14.128, 23.974], [2.888, 8.03, 23.958], [1.116, 5.992, 23.964], [0.111, 8.536, 23.975], [-0.91, 11.077, 23.96], [-1.932, 13.62, 23.968], [-7.256, 7.51, 23.963], [0.365, 1.41, 23.97], [1.881, 10.567, 23.969], [-3.453, 4.47, 23.972], [-4.48, 7.016, 23.968], [-5.492, 9.554, 23.968], [-6.504, 12.094, 23.96], [-0.667, 3.957, 23.964], [-1.667, 6.497, 23.958], [-2.691, 9.044, 23.968]]}}, {"contact_face": "(0001)", "contact_strains_percent": [-0.1, -3.9], "area_angstrom2": 93.5, "formula": "Os119Te45Zn39", "electron_barrier_eV": 1.29, "hole_barrier_eV": 0.67, "interface_energy_J_per_m2": 2.14, "rough_electron_barriers_at_the_semiconductors_upper_and_lower_faces_from_the_field_in_its_middle_eV": [1.16, 1.42], "k_mesh": [4, 4, 1], "largest_force_eV_per_angstrom": 0.086, "relaxation_settled": true, "thickest_mixed_layer_angstrom": 0.0, "contact_atoms": 119, "contact_atoms_over_3.6_angstrom_from_the_semiconductors": 87, "structure_from_the_learned_potential": {"lattice_angstrom": [[4.324, 8.647, 0.0], [-8.647, 4.324, 0.0], [3.841, 0.623, 43.38]], "species": ["Os", "Os", "Os", "Os", "Os", "Os", "Os", "Os", "Os", "Os", "Os", "Os", "Os", "Os", "Os", "Os", "Os", "Os", "Os", "Os", "Os", "Os", "Os", "Os", "Os", "Os", "Os", "Os", "Os", "Os", "Te", "Te", "Te", "Zn", "Zn", "Te", "Zn", "Te", "Zn", "Zn", "Te", "Te", "Te", "Te", "Te", "Zn", "Zn", "Zn", "Zn", "Zn", "Te", "Te", "Te", "Te", "Te", "Zn", "Zn", "Zn", "Zn", "Zn", "Te", "Te", "Te", "Te", "Te", "Zn", "Zn", "Zn", "Zn", "Zn", "Te", "Te", "Te", "Te", "Te", "Zn", "Zn", "Zn", "Zn", "Zn", "Te", "Te", "Te", "Te", "Te", "Zn", "Zn", "Zn", "Zn", "Zn", "Te", "Te", "Te", "Te", "Te", "Zn", "Zn", "Zn", "Zn", "Zn", "Te", "Te", "Te", "Te", "Te", "Zn", "Zn", "Zn", "Te", "Te", "Te", "Te", "Te", "Os", "Zn", "Os", "Os", "Os", "Os", "Os", "Os", "Os", "Os", "Os", "Os", "Os", "Os", "Os", "Os", "Os", "Os", "Os", "Os", "Os", "Os", "Os", "Os", "Os", "Os", "Os", "Os", "Os", "Os", "Os", "Os", "Os", "Os", "Os", "Os", "Os", "Os", "Os", "Os", "Os", "Os", "Os", "Os", "Os", "Os", "Os", "Os", "Os", "Os", "Os", "Os", "Os", "Os", "Os", "Os", "Os", "Os", "Os", "Os", "Os", "Os", "Os", "Os", "Os", "Os", "Os", "Os", "Os", "Os", "Os", "Os", "Os", "Os", "Os", "Os", "Os", "Os", "Os", "Os", "Os", "Os", "Os", "Os", "Os", "Os", "Os", "Os", "Os", "Os"], "cartesian_positions_angstrom": [[-6.327, 6.857, -17.084], [-0.254, 1.671, -17.072], [-1.115, 8.579, -17.067], [-5.728, 9.451, -17.076], [3.498, 7.711, -17.066], [-2.28, 3.391, -17.055], [0.316, 4.255, -17.064], [-3.714, 7.712, -17.06], [-6.88, 4.256, -17.05], [-4.3, 5.118, -17.045], [-3.139, 10.312, -17.047], [-1.704, 5.984, -17.042], [0.896, 6.856, -17.044], [1.474, 9.449, -17.04], [-4.858, 2.526, -17.032], [3.024, 9.171, -14.972], [-4.798, 6.595, -14.969], [-0.164, 5.725, -14.955], [-4.204, 9.181, -14.957], [1.854, 4.003, -14.963], [-1.609, 10.018, -14.948], [2.44, 6.583, -14.952], [-7.387, 5.729, -14.934], [-2.216, 7.454, -14.932], [0.404, 8.286, -14.912], [-3.642, 11.778, -14.914], [-0.729, 3.126, -14.914], [-5.353, 3.987, -14.901], [-2.775, 4.875, -14.904], [-3.297, 2.246, -14.868], [-3.418, 6.42, -12.753], [0.854, 2.972, -12.738], [-0.576, 11.048, -12.712], [1.827, 9.224, -12.705], [-6.808, 4.624, -12.691], [-4.399, 10.492, -12.639], [-2.04, 3.739, -12.653], [-0.007, 6.89, -12.568], [2.098, 6.36, -10.993], [-2.46, 10.632, -10.649], [2.142, 8.794, -10.046], [-2.079, 4.166, -10.056], [-6.561, 4.456, -10.009], [-2.19, 8.318, -9.792], [-6.387, 8.449, -9.799], [-4.225, 4.312, -8.554], [0.032, 4.316, -8.461], [-0.061, 0.108, -8.417], [-0.022, 8.672, -8.383], [-4.294, 8.65, -8.249], [-0.003, 10.849, -6.908], [-4.323, 6.401, -6.872], [-4.324, 10.895, -6.881], [-0.01, 2.197, -6.854], [0.014, 6.473, -6.892], [2.162, 6.486, -5.35], [-2.162, 2.162, -5.35], [-2.162, 6.486, -5.35], [-2.162, 10.809, -5.35], [-6.486, 6.486, -5.35], [2.162, 8.647, -3.822], [-2.162, 4.324, -3.822], [-2.162, 8.647, -3.822], [-6.486, 4.324, -3.822], [-6.486, 8.647, -3.822], [-4.324, 8.647, -2.293], [0.0, 0.0, -2.293], [0.0, 4.324, -2.293], [0.0, 8.647, -2.293], [-4.324, 4.324, -2.293], [-4.324, 10.809, -0.764], [0.0, 2.162, -0.764], [0.0, 6.486, -0.764], [0.0, 10.809, -0.764], [-4.324, 6.486, -0.764], [-2.162, 6.486, 0.764], [-2.162, 10.809, 0.764], [-6.486, 6.486, 0.764], [2.162, 6.486, 0.764], [-2.162, 2.162, 0.764], [-2.162, 8.647, 2.293], [-6.486, 4.324, 2.293], [-6.486, 8.647, 2.293], [2.162, 8.647, 2.293], [-2.162, 4.324, 2.293], [0.0, 4.324, 3.822], [0.0, 8.647, 3.822], [-4.324, 4.324, 3.822], [-4.324, 8.647, 3.822], [-8.647, 4.324, 3.822], [0.0, 6.486, 5.35], [0.0, 10.809, 5.35], [-4.324, 6.486, 5.35], [-4.324, 10.809, 5.35], [0.0, 2.162, 5.35], [-6.52, 6.48, 6.874], [2.155, 6.709, 6.898], [-2.168, 2.034, 6.97], [-2.153, 6.432, 6.919], [-2.153, 10.883, 6.904], [1.929, 4.399, 8.263], [-1.833, 8.656, 8.364], [2.277, 8.66, 8.574], [-1.997, 4.227, 8.428], [-6.367, 4.392, 8.468], [-4.282, 8.704, 8.607], [-2.363, 3.699, 10.944], [-7.228, 4.391, 10.942], [0.373, 6.954, 11.027], [-0.739, 10.974, 11.034], [-4.783, 10.584, 11.059], [0.567, 2.901, 11.07], [-3.61, 6.444, 11.089], [2.121, 6.593, 13.062], [2.724, 9.191, 13.078], [-1.036, 3.13, 13.198], [-7.619, 5.716, 13.207], [-5.607, 3.974, 13.203], [-3.876, 11.826, 13.211], [-3.577, 2.27, 13.227], [-3.025, 4.873, 13.22], [0.083, 8.326, 13.242], [1.603, 4.02, 13.242], [-2.45, 7.492, 13.252], [-1.89, 10.046, 13.257], [-0.448, 5.719, 13.257], [-5.088, 6.602, 13.265], [-4.47, 9.182, 13.267], [-4.971, 10.667, 15.332], [1.101, 5.476, 15.332], [-4.089, 3.733, 15.336], [-2.365, 11.522, 15.339], [0.513, 2.869, 15.346], [-0.928, 7.187, 15.354], [-3.526, 6.332, 15.357], [-0.35, 9.798, 15.362], [1.669, 8.058, 15.346], [-6.116, 5.454, 15.367], [-1.517, 4.584, 15.369], [-5.544, 8.062, 15.381], [-2.949, 8.921, 15.389], [-2.066, 1.988, 15.39], [-0.07, 0.282, 15.387], [1.568, 4.015, 17.564], [-7.652, 5.741, 17.557], [-3.904, 11.795, 17.552], [-4.484, 9.207, 17.569], [-0.443, 5.738, 17.563], [-1.022, 3.143, 17.565], [2.722, 9.192, 17.56], [2.146, 6.608, 17.549], [-2.463, 7.469, 17.572], [-3.043, 4.877, 17.561], [-3.609, 2.286, 17.561], [0.136, 8.335, 17.55], [-5.058, 6.605, 17.572], [-5.629, 4.009, 17.564], [-1.887, 10.068, 17.571], [0.51, 2.87, 19.743], [-0.065, 0.276, 19.745], [-4.969, 10.657, 19.74], [-5.545, 8.061, 19.745], [-1.508, 4.6, 19.746], [-2.083, 2.005, 19.749], [1.662, 8.058, 19.748], [1.087, 5.466, 19.745], [-3.526, 6.33, 19.749], [-4.1, 3.736, 19.747], [-0.351, 9.788, 19.738], [-0.929, 7.195, 19.743], [-6.12, 5.464, 19.746], [-2.372, 11.52, 19.745], [-2.949, 8.925, 19.747], [1.568, 4.012, 21.933], [-7.654, 5.742, 21.932], [-3.908, 11.795, 21.93], [-4.486, 9.202, 21.93], [-0.449, 5.741, 21.933], [-1.023, 3.147, 21.934], [2.724, 9.2, 21.932], [2.146, 6.606, 21.932], [-2.465, 7.471, 21.93], [-3.04, 4.876, 21.933], [-3.617, 2.282, 21.932], [0.129, 8.335, 21.931], [-5.062, 6.606, 21.932], [-5.634, 4.013, 21.932], [-1.886, 10.066, 21.928], [0.506, 2.871, 24.119], [-0.065, 0.278, 24.112], [-4.97, 10.656, 24.114], [-5.55, 8.062, 24.111], [-1.508, 4.598, 24.118], [-2.083, 2.009, 24.117], [1.664, 8.059, 24.111], [1.083, 5.467, 24.116], [-3.529, 6.328, 24.11], [-4.102, 3.736, 24.112], [-0.353, 9.789, 24.11], [-0.935, 7.193, 24.112], [-6.123, 5.465, 24.113], [-2.375, 11.521, 24.105], [-2.952, 8.929, 24.102]]}, "structure_relaxed_in_r2scan": {"lattice_angstrom": [[4.324, 8.647, 0.0], [-8.647, 4.324, 0.0], [3.861, 0.646, 43.397]], "species": ["Os", "Os", "Os", "Os", "Os", "Os", "Os", "Os", "Os", "Os", "Os", "Os", "Os", "Os", "Os", "Os", "Os", "Os", "Os", "Os", "Os", "Os", "Os", "Os", "Os", "Os", "Os", "Os", "Os", "Os", "Te", "Te", "Te", "Zn", "Zn", "Te", "Zn", "Te", "Zn", "Zn", "Te", "Te", "Te", "Te", "Te", "Zn", "Zn", "Zn", "Zn", "Zn", "Te", "Te", "Te", "Te", "Te", "Zn", "Zn", "Zn", "Zn", "Zn", "Te", "Te", "Te", "Te", "Te", "Zn", "Zn", "Zn", "Zn", "Zn", "Te", "Te", "Te", "Te", "Te", "Zn", "Zn", "Zn", "Zn", "Zn", "Te", "Te", "Te", "Te", "Te", "Zn", "Zn", "Zn", "Zn", "Zn", "Te", "Te", "Te", "Te", "Te", "Zn", "Zn", "Zn", "Zn", "Zn", "Te", "Te", "Te", "Te", "Te", "Zn", "Zn", "Zn", "Te", "Te", "Te", "Te", "Te", "Os", "Zn", "Os", "Os", "Os", "Os", "Os", "Os", "Os", "Os", "Os", "Os", "Os", "Os", "Os", "Os", "Os", "Os", "Os", "Os", "Os", "Os", "Os", "Os", "Os", "Os", "Os", "Os", "Os", "Os", "Os", "Os", "Os", "Os", "Os", "Os", "Os", "Os", "Os", "Os", "Os", "Os", "Os", "Os", "Os", "Os", "Os", "Os", "Os", "Os", "Os", "Os", "Os", "Os", "Os", "Os", "Os", "Os", "Os", "Os", "Os", "Os", "Os", "Os", "Os", "Os", "Os", "Os", "Os", "Os", "Os", "Os", "Os", "Os", "Os", "Os", "Os", "Os", "Os", "Os", "Os", "Os", "Os", "Os", "Os", "Os", "Os", "Os", "Os", "Os"], "cartesian_positions_angstrom": [[-6.333, 6.834, -17.088], [-0.278, 1.632, -17.07], [-1.13, 8.56, -17.079], [-5.742, 9.422, -17.067], [3.481, 7.7, -17.056], [-2.294, 3.371, -17.065], [0.299, 4.234, -17.063], [-3.728, 7.693, -17.073], [-6.89, 4.23, -17.062], [-4.319, 5.091, -17.057], [-3.149, 10.287, -17.05], [-1.709, 5.96, -17.05], [0.879, 6.828, -17.039], [1.472, 9.426, -17.05], [-4.878, 2.505, -17.044], [2.986, 9.152, -14.948], [-4.805, 6.563, -14.991], [-0.17, 5.712, -14.942], [-4.213, 9.16, -14.951], [1.827, 3.972, -14.971], [-1.606, 10.002, -14.956], [2.419, 6.558, -14.955], [-7.397, 5.71, -14.953], [-2.233, 7.435, -14.952], [0.408, 8.268, -14.924], [-3.656, 11.755, -14.923], [-0.75, 3.101, -14.929], [-5.374, 3.96, -14.902], [-2.791, 4.856, -14.929], [-3.336, 2.231, -14.904], [-3.482, 6.466, -12.764], [0.841, 2.928, -12.75], [-0.547, 10.99, -12.706], [1.927, 9.193, -12.674], [-6.856, 4.514, -12.72], [-4.414, 10.515, -12.64], [-1.997, 3.827, -12.667], [-0.01, 6.895, -12.548], [2.071, 6.393, -10.983], [-2.48, 10.646, -10.603], [2.143, 8.815, -10.014], [-2.058, 4.192, -10.064], [-6.551, 4.476, -10.018], [-2.189, 8.319, -9.789], [-6.361, 8.469, -9.81], [-4.204, 4.328, -8.566], [0.057, 4.328, -8.471], [-0.041, 0.11, -8.419], [-0.039, 8.68, -8.371], [-4.283, 8.667, -8.241], [0.0, 10.864, -6.906], [-4.323, 6.412, -6.863], [-4.323, 10.903, -6.87], [-0.007, 2.208, -6.853], [0.016, 6.478, -6.883], [2.162, 6.486, -5.35], [-2.162, 2.162, -5.35], [-2.162, 6.486, -5.35], [-2.162, 10.809, -5.35], [-6.486, 6.486, -5.35], [2.162, 8.647, -3.822], [-2.162, 4.324, -3.822], [-2.162, 8.647, -3.822], [-6.486, 4.324, -3.822], [-6.486, 8.647, -3.822], [-4.324, 8.647, -2.293], [0.0, 0.0, -2.293], [0.0, 4.324, -2.293], [0.0, 8.647, -2.293], [-4.324, 4.324, -2.293], [-4.324, 10.809, -0.764], [0.0, 2.162, -0.764], [0.0, 6.486, -0.764], [0.0, 10.809, -0.764], [-4.324, 6.486, -0.764], [-2.162, 6.486, 0.764], [-2.162, 10.809, 0.764], [-6.486, 6.486, 0.764], [2.162, 6.486, 0.764], [-2.162, 2.162, 0.764], [-2.162, 8.647, 2.293], [-6.486, 4.324, 2.293], [-6.486, 8.647, 2.293], [2.162, 8.647, 2.293], [-2.162, 4.324, 2.293], [0.0, 4.324, 3.822], [0.0, 8.647, 3.822], [-4.324, 4.324, 3.822], [-4.324, 8.647, 3.822], [-8.647, 4.324, 3.822], [0.0, 6.486, 5.35], [0.0, 10.809, 5.35], [-4.324, 6.486, 5.35], [-4.324, 10.809, 5.35], [0.0, 2.162, 5.35], [-6.511, 6.571, 6.821], [2.205, 6.556, 6.85], [-2.115, 2.174, 6.916], [-2.154, 6.422, 6.957], [-2.191, 10.711, 6.835], [2.043, 4.374, 8.314], [-1.825, 8.642, 8.373], [2.83, 8.678, 8.435], [-2.62, 4.218, 8.443], [-7.272, 4.334, 8.396], [-4.226, 8.556, 9.138], [-2.266, 3.776, 11.017], [-7.139, 4.382, 11.099], [0.361, 6.943, 11.088], [-0.761, 10.994, 11.071], [-4.785, 10.604, 11.1], [0.572, 2.898, 11.098], [-3.659, 6.543, 11.107], [2.114, 6.61, 13.144], [2.71, 9.212, 13.058], [-1.034, 3.141, 13.253], [-7.641, 5.734, 13.292], [-5.61, 3.991, 13.282], [-3.903, 11.829, 13.282], [-3.599, 2.292, 13.287], [-3.04, 4.91, 13.27], [0.098, 8.331, 13.319], [1.568, 4.019, 13.297], [-2.458, 7.502, 13.301], [-1.877, 10.069, 13.313], [-0.465, 5.741, 13.312], [-5.085, 6.606, 13.32], [-4.483, 9.21, 13.319], [-4.973, 10.682, 15.404], [1.089, 5.487, 15.389], [-4.086, 3.755, 15.39], [-2.378, 11.539, 15.399], [0.498, 2.882, 15.401], [-0.938, 7.204, 15.417], [-3.535, 6.355, 15.418], [-0.344, 9.812, 15.407], [1.677, 8.081, 15.418], [-6.121, 5.473, 15.425], [-1.525, 4.603, 15.409], [-5.556, 8.081, 15.412], [-2.95, 8.941, 15.428], [-2.07, 2.002, 15.443], [-0.084, 0.293, 15.447], [1.566, 4.028, 17.582], [-7.656, 5.753, 17.594], [-3.911, 11.81, 17.596], [-4.488, 9.22, 17.587], [-0.45, 5.754, 17.583], [-1.03, 3.162, 17.593], [2.718, 9.211, 17.606], [2.142, 6.622, 17.582], [-2.467, 7.487, 17.581], [-3.044, 4.895, 17.572], [-3.616, 2.301, 17.592], [0.136, 8.352, 17.584], [-5.065, 6.619, 17.588], [-5.634, 4.025, 17.576], [-1.888, 10.078, 17.578], [0.508, 2.89, 19.777], [-0.066, 0.292, 19.781], [-4.972, 10.667, 19.773], [-5.549, 8.076, 19.778], [-1.509, 4.618, 19.788], [-2.088, 2.026, 19.793], [1.658, 8.074, 19.795], [1.085, 5.482, 19.785], [-3.529, 6.347, 19.798], [-4.106, 3.755, 19.787], [-0.36, 9.807, 19.772], [-0.936, 7.213, 19.787], [-6.121, 5.484, 19.786], [-2.376, 11.535, 19.786], [-2.952, 8.942, 19.784], [1.571, 4.013, 21.96], [-7.651, 5.743, 21.962], [-3.907, 11.797, 21.96], [-4.484, 9.208, 21.951], [-0.445, 5.743, 21.962], [-1.019, 3.149, 21.955], [2.727, 9.204, 21.934], [2.154, 6.609, 21.952], [-2.46, 7.474, 21.957], [-3.038, 4.877, 21.953], [-3.613, 2.285, 21.956], [0.132, 8.339, 21.961], [-5.059, 6.606, 21.957], [-5.634, 4.014, 21.954], [-1.885, 10.068, 21.954], [0.514, 2.876, 24.168], [-0.061, 0.28, 24.166], [-4.964, 10.657, 24.17], [-5.547, 8.066, 24.162], [-1.506, 4.604, 24.161], [-2.08, 2.009, 24.169], [1.67, 8.066, 24.166], [1.092, 5.471, 24.159], [-3.526, 6.329, 24.158], [-4.099, 3.743, 24.155], [-0.354, 9.797, 24.155], [-0.931, 7.199, 24.158], [-6.12, 5.467, 24.162], [-2.374, 11.522, 24.164], [-2.948, 8.934, 24.155]]}}, {"contact_face": "(10-10)", "contact_strains_percent": [5.3, 0.1], "area_angstrom2": 74.8, "formula": "Os72Te37Zn31", "electron_barrier_eV": 1.83, "hole_barrier_eV": 0.13, "interface_energy_J_per_m2": 2.29, "k_mesh": [4, 4, 1], "largest_force_eV_per_angstrom": 0.046, "relaxation_settled": true, "thickest_mixed_layer_angstrom": 0.0, "contact_atoms": 72, "contact_atoms_over_3.6_angstrom_from_the_semiconductors": 49, "structure_from_the_learned_potential": {"lattice_angstrom": [[8.647, 0.0, 0.0], [0.0, 8.647, 0.0], [1.152, -3.725, 40.607]], "species": ["Os", "Os", "Os", "Os", "Os", "Os", "Os", "Os", "Os", "Os", "Os", "Os", "Os", "Os", "Os", "Os", "Os", "Os", "Os", "Os", "Os", "Os", "Os", "Os", "Te", "Te", "Te", "Te", "Zn", "Zn", "Zn", "Te", "Te", "Te", "Te", "Zn", "Zn", "Zn", "Zn", "Te", "Te", "Te", "Te", "Zn", "Zn", "Zn", "Zn", "Te", "Te", "Te", "Te", "Zn", "Zn", "Zn", "Zn", "Te", "Te", "Te", "Te", "Zn", "Zn", "Zn", "Zn", "Te", "Te", "Te", "Te", "Zn", "Zn", "Zn", "Zn", "Te", "Te", "Te", "Te", "Zn", "Zn", "Zn", "Zn", "Te", "Te", "Te", "Te", "Zn", "Zn", "Te", "Te", "Te", "Te", "Te", "Zn", "Zn", "Os", "Os", "Os", "Os", "Os", "Os", "Os", "Os", "Os", "Os", "Os", "Os", "Os", "Os", "Os", "Os", "Os", "Os", "Os", "Os", "Os", "Os", "Os", "Os", "Os", "Os", "Os", "Os", "Os", "Os", "Os", "Os", "Os", "Os", "Os", "Os", "Os", "Os", "Os", "Os", "Os", "Os", "Os", "Os", "Os", "Os", "Os", "Os"], "cartesian_positions_angstrom": [[6.056, 1.608, -17.601], [6.058, 5.933, -17.598], [3.149, 5.933, -17.588], [3.147, 1.609, -17.585], [0.29, 5.934, -17.571], [0.288, 1.608, -17.57], [4.618, 3.767, -16.842], [4.618, 8.094, -16.841], [1.71, 3.769, -16.814], [1.711, 8.098, -16.813], [7.509, 3.77, -16.814], [7.508, 8.095, -16.812], [4.6, 5.917, -15.312], [1.761, 5.934, -15.297], [4.6, 1.596, -15.309], [7.487, 1.61, -15.294], [7.484, 5.933, -15.294], [1.738, 1.614, -15.277], [6.005, 8.143, -14.59], [6.004, 3.813, -14.59], [3.16, 8.107, -14.564], [3.173, 3.773, -14.556], [0.334, 8.11, -14.452], [0.336, 3.8, -14.452], [8.414, 1.669, -12.848], [8.4, 6.011, -12.828], [4.637, 6.753, -12.805], [4.668, 2.438, -12.792], [2.012, 4.007, -12.318], [2.003, 8.303, -12.312], [6.598, 6.382, -10.578], [6.518, 0.146, -9.945], [6.493, 3.986, -9.913], [2.166, 0.415, -9.908], [2.153, 4.74, -9.902], [4.329, 8.616, -8.446], [4.31, 4.277, -8.431], [0.03, 8.647, -8.414], [0.017, 4.294, -8.415], [4.326, 6.468, -6.886], [4.315, 2.136, -6.866], [-0.001, 6.484, -6.876], [0.009, 2.158, -6.85], [6.486, 2.162, -5.35], [6.486, 6.486, -5.35], [2.162, 2.162, -5.35], [2.162, 6.486, -5.35], [6.486, 4.324, -3.822], [6.486, 8.647, -3.822], [2.162, 4.324, -3.822], [2.162, 8.647, -3.822], [0.0, 0.0, -2.293], [0.0, 4.324, -2.293], [4.324, 0.0, -2.293], [4.324, 4.324, -2.293], [0.0, 2.162, -0.764], [0.0, 6.486, -0.764], [4.324, 2.162, -0.764], [4.324, 6.486, -0.764], [2.162, 6.486, 0.764], [2.162, 2.162, 0.764], [6.486, 6.486, 0.764], [6.486, 2.162, 0.764], [2.162, 8.647, 2.293], [2.162, 4.324, 2.293], [6.486, 8.647, 2.293], [6.486, 4.324, 2.293], [4.324, 4.324, 3.822], [4.324, 0.0, 3.822], [8.647, 4.324, 3.822], [8.647, 0.0, 3.822], [4.324, 6.486, 5.35], [4.324, 2.162, 5.35], [8.647, 6.486, 5.35], [8.647, 2.162, 5.35], [6.491, 2.117, 6.896], [6.489, 6.483, 6.893], [2.156, 2.165, 6.892], [2.156, 6.534, 6.894], [2.369, 4.351, 8.382], [6.267, 4.299, 8.387], [2.34, 0.034, 8.48], [6.309, 8.616, 8.482], [8.642, 4.324, 9.193], [0.001, 8.634, 9.476], [8.427, 2.276, 11.339], [0.218, 6.4, 11.349], [5.667, 5.189, 11.945], [2.961, 3.55, 11.948], [4.312, 0.046, 12.025], [1.467, 0.026, 12.202], [7.162, 0.054, 12.209], [7.278, 6.502, 13.605], [1.36, 2.235, 13.61], [4.318, 2.16, 13.723], [4.322, 6.582, 13.724], [7.221, 2.235, 13.741], [1.418, 6.512, 13.742], [5.761, 4.358, 14.439], [2.876, 4.383, 14.439], [8.643, 4.369, 14.473], [2.836, 0.042, 14.476], [5.802, 0.052, 14.478], [8.64, 0.045, 14.487], [2.872, 2.215, 15.974], [5.766, 6.526, 15.975], [5.764, 2.215, 15.996], [2.872, 6.526, 15.996], [8.638, 2.206, 15.994], [8.642, 6.534, 15.995], [4.318, 4.371, 16.746], [1.43, 4.363, 16.747], [7.205, 4.378, 16.75], [7.197, 0.039, 16.763], [1.436, 0.054, 16.76], [4.318, 0.046, 16.759], [7.199, 6.531, 18.348], [7.204, 2.208, 18.347], [4.327, 6.529, 18.343], [4.31, 2.212, 18.342], [1.433, 6.532, 18.343], [1.438, 2.21, 18.343], [5.757, 0.048, 19.107], [5.76, 4.368, 19.105], [2.877, 0.045, 19.101], [2.874, 4.372, 19.1], [8.643, 0.047, 19.112], [8.643, 4.37, 19.106], [5.756, 6.532, 20.67], [5.757, 2.208, 20.67], [2.875, 6.532, 20.666], [2.875, 2.208, 20.666], [8.649, 6.531, 20.673], [8.648, 2.209, 20.673], [4.309, 0.046, 21.433], [4.309, 4.37, 21.432], [1.439, 0.047, 21.434], [1.438, 4.371, 21.431], [7.208, 0.046, 21.435], [7.207, 4.369, 21.433]]}, "structure_relaxed_in_r2scan": {"lattice_angstrom": [[8.647, 0.0, 0.0], [0.0, 8.647, 0.0], [1.151, -3.717, 40.589]], "species": ["Os", "Os", "Os", "Os", "Os", "Os", "Os", "Os", "Os", "Os", "Os", "Os", "Os", "Os", "Os", "Os", "Os", "Os", "Os", "Os", "Os", "Os", "Os", "Os", "Te", "Te", "Te", "Te", "Zn", "Zn", "Zn", "Te", "Te", "Te", "Te", "Zn", "Zn", "Zn", "Zn", "Te", "Te", "Te", "Te", "Zn", "Zn", "Zn", "Zn", "Te", "Te", "Te", "Te", "Zn", "Zn", "Zn", "Zn", "Te", "Te", "Te", "Te", "Zn", "Zn", "Zn", "Zn", "Te", "Te", "Te", "Te", "Zn", "Zn", "Zn", "Zn", "Te", "Te", "Te", "Te", "Zn", "Zn", "Zn", "Zn", "Te", "Te", "Te", "Te", "Zn", "Zn", "Te", "Te", "Te", "Te", "Te", "Zn", "Zn", "Os", "Os", "Os", "Os", "Os", "Os", "Os", "Os", "Os", "Os", "Os", "Os", "Os", "Os", "Os", "Os", "Os", "Os", "Os", "Os", "Os", "Os", "Os", "Os", "Os", "Os", "Os", "Os", "Os", "Os", "Os", "Os", "Os", "Os", "Os", "Os", "Os", "Os", "Os", "Os", "Os", "Os", "Os", "Os", "Os", "Os", "Os", "Os"], "cartesian_positions_angstrom": [[6.061, 1.621, -17.58], [6.062, 5.947, -17.578], [3.149, 5.929, -17.568], [3.154, 1.604, -17.566], [0.282, 5.922, -17.553], [0.282, 1.597, -17.551], [4.622, 3.739, -16.839], [4.619, 8.065, -16.838], [1.728, 3.747, -16.813], [1.729, 8.073, -16.813], [7.506, 3.745, -16.798], [7.507, 8.068, -16.798], [4.617, 5.902, -15.308], [1.744, 5.907, -15.293], [4.612, 1.579, -15.306], [7.485, 1.588, -15.303], [7.484, 5.913, -15.303], [1.73, 1.587, -15.284], [5.992, 8.169, -14.568], [5.993, 3.839, -14.568], [3.168, 8.097, -14.57], [3.172, 3.777, -14.57], [0.336, 8.077, -14.447], [0.341, 3.766, -14.446], [8.389, 1.619, -12.854], [8.383, 5.95, -12.847], [4.634, 6.76, -12.801], [4.645, 2.441, -12.791], [2.021, 4.001, -12.327], [2.018, 8.358, -12.332], [6.586, 6.389, -10.411], [6.502, 0.176, -9.944], [6.491, 3.966, -9.917], [2.16, 0.49, -9.933], [2.152, 4.813, -9.936], [4.301, 8.614, -8.446], [4.291, 4.27, -8.439], [0.036, 8.661, -8.423], [0.034, 4.299, -8.421], [4.322, 6.462, -6.9], [4.31, 2.134, -6.873], [-0.001, 6.492, -6.89], [0.013, 2.166, -6.856], [6.486, 2.162, -5.35], [6.486, 6.486, -5.35], [2.162, 2.162, -5.35], [2.162, 6.486, -5.35], [6.486, 4.324, -3.822], [6.486, 8.647, -3.822], [2.162, 4.324, -3.822], [2.162, 8.647, -3.822], [0.0, 0.0, -2.293], [0.0, 4.324, -2.293], [4.324, 0.0, -2.293], [4.324, 4.324, -2.293], [0.0, 2.162, -0.764], [0.0, 6.486, -0.764], [4.324, 2.162, -0.764], [4.324, 6.486, -0.764], [2.162, 6.486, 0.764], [2.162, 2.162, 0.764], [6.486, 6.486, 0.764], [6.486, 2.162, 0.764], [2.162, 8.647, 2.293], [2.162, 4.324, 2.293], [6.486, 8.647, 2.293], [6.486, 4.324, 2.293], [4.324, 4.324, 3.822], [4.324, 0.0, 3.822], [8.647, 4.324, 3.822], [8.647, 0.0, 3.822], [4.324, 6.486, 5.35], [4.324, 2.162, 5.35], [8.647, 6.486, 5.35], [8.647, 2.162, 5.35], [6.492, 2.096, 6.886], [6.49, 6.49, 6.885], [2.157, 2.16, 6.883], [2.154, 6.557, 6.884], [2.401, 4.363, 8.369], [6.242, 4.288, 8.374], [2.352, 0.045, 8.502], [6.296, 8.608, 8.506], [8.646, 4.326, 8.991], [0.001, 8.646, 9.453], [8.399, 2.339, 11.392], [0.248, 6.356, 11.399], [5.685, 5.146, 11.983], [2.951, 3.588, 11.983], [4.312, 0.044, 12.05], [1.436, 0.042, 12.2], [7.192, 0.035, 12.201], [7.307, 6.497, 13.628], [1.336, 2.235, 13.633], [4.297, 2.167, 13.735], [4.346, 6.57, 13.736], [7.215, 2.214, 13.765], [1.425, 6.522, 13.77], [5.775, 4.372, 14.477], [2.864, 4.363, 14.477], [8.643, 4.365, 14.476], [2.859, 0.034, 14.488], [5.781, 0.052, 14.492], [8.642, 0.042, 14.482], [2.869, 2.206, 15.996], [5.77, 6.526, 16.001], [5.748, 2.215, 16.001], [2.891, 6.518, 16.0], [8.646, 2.209, 16.002], [8.631, 6.524, 16.003], [4.316, 4.366, 16.757], [1.43, 4.363, 16.748], [7.209, 4.371, 16.753], [7.202, 0.037, 16.754], [1.434, 0.048, 16.749], [4.314, 0.043, 16.757], [7.207, 6.53, 18.342], [7.211, 2.205, 18.337], [4.326, 6.527, 18.34], [4.308, 2.205, 18.341], [1.438, 6.53, 18.338], [1.437, 2.203, 18.342], [5.761, 0.048, 19.106], [5.762, 4.363, 19.105], [2.88, 0.041, 19.107], [2.878, 4.37, 19.106], [8.644, 0.045, 19.111], [8.645, 4.369, 19.11], [5.758, 6.528, 20.666], [5.758, 2.206, 20.666], [2.876, 6.526, 20.664], [2.874, 2.202, 20.665], [8.649, 6.528, 20.669], [8.647, 2.206, 20.668], [4.311, 0.045, 21.441], [4.31, 4.369, 21.44], [1.433, 0.045, 21.442], [1.436, 4.368, 21.441], [7.213, 0.048, 21.43], [7.209, 4.372, 21.431]]}}], "notes_on_the_results": {"notes": ["in cells 1, 2 and 3 the two interfaces together are rich in the semiconductor's anions, as the search could choose among a face's endings and add atoms; a real contact with fewer to draw on could have another barrier", "the search could add or remove atoms at the chemical potentials given, as if from a reservoir, and the interface energy includes what that gained; had the two crystals been their only source, with pure elements left over, the same cells would give 2.46 J/m², or less if those elements reacted in turn", "the calculated gap is 0.2 to 0.4 eV narrower than the measured one"]}, "run_times": ["structure search with the learned potential PET-MAD, 3 runs (140 to 236 atoms): 474 to 1,172 s each on 16 vCPUs (AMD EPYC, Intel Xeon).", "r²SCAN relaxation in our DFT code, 2 runs (203 to 236 atoms): 413 to 527 s each on 60 vCPUs (AMD EPYC).", "r²SCAN single point in our DFT code (236 atoms): 1,217 s on 60 vCPUs (AMD EPYC).", "r²SCAN single point in our DFT code, 2 runs (140 to 203 atoms): 292 to 564 s each on 60 vCPUs (AMD EPYC).", "r²SCAN relaxation in our DFT code (140 atoms): 473 s on 16 vCPUs (Intel Xeon)."]}